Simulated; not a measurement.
{"formula": "HgZn3Se4", "space_group": "Pmn2_1", "property": "Seebeck coefficient against doping and temperature", "of": {"carriers": "holes"}, "method": {"name": "Boltzmann equation at a constant relaxation time, on r²SCAN's bands with spin–orbit coupling and without rVV10", "program": "The DFT code and BoltzTraP2 26.3.1", "known_error": "In our only tests with gaps over 1 eV in r²SCAN, on three oxides and TiCoSb, whose gaps reach 2.2 eV, it fell short of all 14 measured coefficients, typically by a third. Our checks add no k-points between the lines that a note describes, so a value can occasionally be off by several times what they show, above all where many bands cross near an edge, as in a supercell."}, "notes": ["Each mass is that of one parabolic band with as many holes and the same conductivity or Seebeck coefficient.", "The values without an axis are for grains of all orientations side by side.", "While one sign of carrier conducts, the coefficient depends on how the relaxation time changes with energy, and not on its length. The second set of values has scattering in proportion to the density of states, which in doped crystals missed measurements by more, nearly always falling short, and sometimes had the wrong sign.", "Doping only moves the Fermi level in the static crystal's bands, which is crude at 10²¹ per cm³. Phonon drag and polarons are left out, and whether the crystal can be so doped or so heated isn't calculated.", "The remaining notes are on the crystal's structure and ground state.", "Without spin–orbit coupling, a narrow gap in r²SCAN+rVV10 of a compound of Sb, Te, Hg or Tl can be too wide as well as too narrow."], "caution": "Some of these results are doubtful; see the notes after them.", "structure": {"cell": {"a": 8.127, "b": 7.031, "c": 6.69}, "sites": [["Hg", "2a", 0, 0.1651, 0], ["Zn", "2a", 0, 0.8261, 0.4948], ["Zn", "4b", 0.2495, 0.3357, 0.4927], ["Se", "2a", 0, 0.161, 0.3953], ["Se", "2a", 0, 0.8109, 0.86], ["Se", "4b", 0.2364, 0.6579, 0.3583]], "relaxed_in": "r²SCAN+rVV10", "starting_structure": "a calculated one from the Alexandria database"}, "values": {"net_doping_per_cm3": [1e+18, 1e+19, 1e+20, 1e+21], "seebeck_coefficient_microvolt_per_K": {"300 K": [450, 265, 129, 42], "600 K": [586, 390, 211, 83], "900 K": [649, 460, 270, 119]}, "seebeck_coefficient_with_scattering_by_density_of_states_microvolt_per_K": {"300 K": [null, null, 68, 14], "600 K": [483, null, null, 34], "900 K": [378, 363, 185, 56]}, "seebeck_coefficient_by_axis_microvolt_per_K": {"a": {"300 K": [null, null, 114, 40], "600 K": [566, 371, 198, 79], "900 K": [636, 447, 260, 115]}, "b": {"300 K": [456, 272, 133, 42], "600 K": [591, 395, 214, 83], "900 K": [652, 462, 272, 116]}, "c": {"300 K": [506, 314, 146, 44], "600 K": [612, 414, 224, 89], "900 K": [662, 476, 282, 127]}}, "conductivity_over_relaxation_time_1e18_per_ohm_m_s": {"300 K": [null, 0.36, 3.0, 25], "600 K": [0.031, 0.3, 2.9, 25], "900 K": [0.028, 0.28, 2.7, 24]}, "conductivity_over_relaxation_time_by_axis_1e18_per_ohm_m_s": {"a": {"300 K": [null, null, 3.6, 27], "600 K": [0.039, 0.38, 3.4, 27], "900 K": [0.033, 0.32, 3.1, 26]}, "b": {"300 K": [0.035, 0.33, 2.9, 25], "600 K": [0.029, 0.29, 2.8, 25], "900 K": [0.028, 0.27, 2.7, 24]}, "c": {"300 K": [0.021, 0.22, 2.4, 23], "600 K": [0.024, 0.24, 2.4, 23], "900 K": [0.024, 0.24, 2.4, 23]}}, "undoped_seebeck_coefficient_microvolt_per_K": {"600 K": -710, "900 K": -475}, "undoped_seebeck_coefficient_with_scattering_by_density_of_states_microvolt_per_K": {"600 K": -897, "900 K": -594}, "undoped_seebeck_coefficient_by_axis_microvolt_per_K": {"a": {"600 K": -651, "900 K": -447}, "b": {"600 K": -697, "900 K": -460}, "c": {"600 K": -777, "900 K": -513}}, "undoped_conductivity_over_relaxation_time_1e18_per_ohm_m_s": {"600 K": 0.00011, "900 K": 0.0063}, "undoped_conductivity_over_relaxation_time_by_axis_1e18_per_ohm_m_s": {"a": {"600 K": 0.00011, "900 K": 0.0064}, "b": {"600 K": 9.8e-05, "900 K": 0.0058}, "c": {"600 K": 0.00011, "900 K": 0.0067}}, "undoped_carriers_of_each_sign_per_cm3": {"600 K": 400000000000000.0, "900 K": 2.6e+16}, "fermi_level_below_the_valence_band_top_eV": {"300 K": [-0.07, 0.0, 0.09, 0.31], "600 K": [-0.21, -0.09, 0.05, 0.3], "900 K": [-0.37, -0.19, 0.0, 0.28]}, "conductivity_mass_in_electron_masses": {"300 K": [null, 0.78, 0.95, 1.1], "600 K": [0.92, 0.93, 0.98, 1.1], "900 K": [1.0, 1.0, 1.0, 1.2]}, "seebeck_mass_in_electron_masses": {"300 K": [null, 0.77, 1.1, 1.4], "600 K": [1.0, 1.0, 1.1, 1.5], "900 K": [1.2, 1.2, 1.2, 1.5]}, "highest_power_factor_over_relaxation_time_1e10_W_per_m_K2_s": {"300 K": null, "600 K": 17, "900 K": 34}, "doping_at_that_power_factor_per_cm3": {"300 K": null, "600 K": 1e+21, "900 K": 1e+21}, "seebeck_coefficient_at_that_power_factor_microvolt_per_K": {"300 K": null, "600 K": 83, "900 K": 119}, "with_a_coefficient_of_at_least_100_microvolt_per_K": {"highest_power_factor_over_relaxation_time_1e10_W_per_m_K2_s": {"600 K": 17}, "doping_at_that_power_factor_per_cm3": {"600 K": 6e+20}, "seebeck_coefficient_at_that_power_factor_microvolt_per_K": {"600 K": 101}}, "gap_of_these_bands_eV": 1.06}, "ground_state": {"method": "r²SCAN+rVV10", "program": "dft", "energy_above_hull_meV_per_atom": 15, "magnetic_order": "none"}, "notes_on_the_results": {"notes": ["The bands have a gap of 1.06 eV, against a gap of 1.16 eV without spin–orbit coupling.", "Within 0.3 eV of their top, the valence bands have maxima at Γ (one valley) and at Γ (one valley, 0.07 eV lower).", "The sums count the calculated bands' states within 1.2 eV of the band edges, with BoltzTraP2's limit on the Fermi function's argument (fd._FD_XMAX) set to 60. For the second set, our script finds the mean squared velocity at each energy in bins of 0.005 meV, on up to eight randomly shifted k-meshes.", "BoltzTraP2 interpolated the bands from 420 k-points that symmetry leaves distinct, and misses further points near the edges by about 1 meV. The crystal's lattice planes lie up to 8.1 Å apart, so each k-point near a band edge was put on a line of 12 across the zone, at right angles to those planes. As a check, the sums were repeated with lines of half as many, and with a Fourier series that is smoother from one line to the next, each time with other random shifts. That changes the given tables of Seebeck coefficients and conductivities by 5% or less, with a coefficient's size taken as at least 86 μV/K and at most 500. Any that it changes by over 5%, or doesn't give, is null, as is an axis's coefficient wherever its conductivity is. So is any mass or power factor that rests on one, or itself changes by over 10%, or whose best doping isn't settled.", "At 900 K and light doping, the undoped crystal's own electrons and holes shrink the second set's values. Those values then hang on the gap.", "The undoped values hang on the gap, and the coefficient above all on the assumption that electrons and holes have the same relaxation time. At 600 and 900 K they hold only for a perfect crystal, since a real one's defects can outnumber so few carriers. At 300 K so few carriers cross the gap that they aren't given.", "The highest power factor is sought among the dopings of 10¹⁷ to 10²¹ per cm³ that give the coefficient the carriers' own sign, and leave the Fermi level within 0.5 eV of the gap. At 600 and 900 K it is still rising at one of those limits. At 600 K its coefficient is under 100 μV/K in size, so the carriers' own conduction of heat would leave a poor thermoelectric."]}, "run_times": {"this_property": ["r²SCAN single point, 2 runs (16 atoms): 26 s (36 k-points) and 62 s (96 k-points) on 4 vCPUs (Intel Xeon).", "r²SCAN single point with band energies (16 atoms, 36 k-points, bands at 72 k-points): 19 s on 16 vCPUs (AMD EPYC).", "r²SCAN single point with band energies (16 atoms, 36 k-points, bands at 5 k-points): 12 s on 4 vCPUs (AMD EPYC 9R45).", "r²SCAN+SOC single point with band energies, 4 runs (16 atoms, 36 k-points): from 40 s (bands at 25 k-points) to 98 s (bands at 52 k-points) on 16 vCPUs (AMD EPYC), summing to 3.9 min.", "r²SCAN+SOC single point with band energies, 2 runs (16 atoms, 36 k-points, bands at 157 k-points): 2.3 to 9.0 min each on 16 vCPUs (Intel Xeon).", "BoltzTraP2, band interpolation and Boltzmann transport, 3 runs (16 atoms, 16 bands): from 15 s (420 irreducible k-points) to 21 s (321 irreducible k-points) on 4 vCPUs (Intel Xeon), summing to 57 s.", "BoltzTraP2, band interpolation and search for valleys (16 atoms, 16 bands, 112 irreducible k-points): 6 s on 4 vCPUs (AMD EPYC).", "Together these used 4.3 vCPU-hours."]}}